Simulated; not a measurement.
{"formula": "CaIn", "space_group": "I4/mmm", "property": "orbital make-up of the electronic states", "method": {"name": "r²SCAN, with Löwdin's projections of the states", "program": "our DFT code", "known_error": "In our tests on 61 crystals, our DFT code and VASP agreed within 0.05 eV on a centre and 1 point on a share nine times in ten, but another choice of orbitals often changes a share by 10 to 60% of itself, and typically moves a centre by 0.1 eV, or by 0.3 for an early metal's d and 0.7 for a metal's p."}, "notes": ["Our DFT code projects the states on free atoms' orbitals, made orthogonal by Löwdin's method, and our own script averages over energy, so counts and shares are approximate.", "A shell's centre is the mean energy of the middle 80% of its filled states, over all its element's atoms, and its marks are the means around their 10% and 90% points. Its count includes its share of the bonds, so a formally empty shell has one too.", "Energies are from the Fermi level, and states are counted down to −17 eV. A shell may have gaps between its marks, so its centre is a mean and needn't be a level. Weight in a distant band can pull a mark far out, and the centre too.", "Densities of states are of both spins, and are converged to about 5%, except beside narrow peaks and in dips. Those at the Fermi level are averaged over about 0.1 eV, so beside a steep edge they take in its tail.", "The rest of the states lies in shells that aren't named, such as most elements' outer s, or in no orbital, as between the atoms. Most metals' empty p shells aren't projected on, so their neighbours' counts and shares take in part of that weight.", "The empty d shell of Ca is projected on for the shares, and not for the counts.", "The d shell of Ca is wide enough to take in part of the neighbours' states, so its weight at the Fermi level can be too high.", "These states are calculated without spin–orbit coupling, which would split In 5p."], "structure": {"cell": {"a": 7.36, "c": 8.34}, "sites": [["Ca", "4d", 0, 0.5, 0.25], ["Ca", "4e", 0, 0, 0.2077], ["In", "8h", 0.2822, 0.2822, 0]], "relaxed_in": "r²SCAN", "starting_structure": "a calculated one from the Materials Project"}, "values": {"filled_shells": {"In 5s": {"electrons_per_atom": 1.5, "centre_eV": -5.34, "lower_mark_eV": -7.1, "upper_mark_eV": -2.4}, "In 5p": {"electrons_per_atom": 2.8, "centre_eV": -1.7, "lower_mark_eV": -4.8, "upper_mark_eV": -0.5}}, "states_at_the_fermi_level_per_eV_per_atom": 0.39, "mean_states_per_eV_per_atom_in_ranges_from_the_fermi_level": {"−1.5 to 0 eV": 0.61, "−0.3 to 0 eV": 0.4, "0 to 0.3 eV": 0.38, "0 to 1.5 eV": 0.49}, "shares_at_the_fermi_level_percent": {"In 5p": 55, "Ca 3d": 35, "In 5s": 5, "the rest": 4}, "states_at_the_fermi_level_per_eV_per_atom_of_its_element": {"Ca 3d": 0.28, "In 5s": 0.043, "In 5p": 0.43}}, "ground_state": {"method": "r²SCAN", "program": "our DFT code", "energy_above_hull_meV_per_atom": 0, "magnetic_order": "none"}, "notes_on_the_results": {"notes": ["Within 1.5 eV of the Fermi level the density of states, per eV and atom and averaged over about 0.1 eV, is highest (0.88) at −1.25 eV. It stays above half of that from −2.03 to −0.58 eV. Within 1.5 eV of the Fermi level it is lowest (0.37) at +0.15 eV."]}, "run_times": {"this_property": ["Our DFT code, r²SCAN single point with density of states, 2 runs (8 atoms, 7×7×7 k-mesh, 13×13×13 k-mesh for the density of states): 10 to 24 s each on 16 vCPUs (AMD EPYC).", "Of these, the runs added for the analysis of the shells used 6.4 vCPU-minutes.", "Of these, the runs added for the analysis of the Fermi level used 2.7 vCPU-minutes."]}}